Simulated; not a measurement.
{"formula": "Ba4GaNbO8", "space_group": "P2_1/c", "property": "refractive index and optical absorption", "method": {"name": "r²SCAN by independent particles, moved to HSE06's gap, without excitons, local fields, phonons or spin–orbit coupling", "program": "dft", "known_error": "In our tests on 54 crystals with direct gaps over 1.2 eV, it missed the refractive index measured below the gap by 3% on average, while Abbe numbers were about a quarter too high, and absorption near the edge was often only half the measured."}, "notes": ["The onsets share the error of HSE06's gap. In our tests on 35 oxides of early transition metals to which it gave over 4 eV, HSE06's gap was always wider than the measured one, mostly an edge of absorption, by 1.0 eV on average.", "Coordinates of k are in the reciprocal axes of the conventional cell.", "The remaining notes are on the crystal's structure and ground state.", "In a wide-gap oxide of Ti, V, Nb, Ta, Mo or W, the gap in r²SCAN is typically 0 to 15% below the measured edge of absorption, by our tests."], "structure": {"cell": {"a": 7.526, "b": 6.031, "c": 20.921, "beta": 98.12}, "sites": [["Ba", "4e", 0.0137, 0.2445, 0.3623], ["Ba", "4e", 0.2032, 0.2264, 0.0474], ["Ba", "4e", 0.3518, 0.7243, 0.288], ["Ba", "4e", 0.4662, 0.7385, 0.0972], ["Ga", "4e", 0.2351, 0.7204, 0.9403], ["Nb", "4e", 0.1559, 0.2379, 0.2117], ["O", "4e", 0.0002, 0.5023, 0.2486], ["O", "4e", 0.0502, 0.7303, 0.3688], ["O", "4e", 0.1547, 0.6964, 0.5168], ["O", "4e", 0.2627, 0.0827, 0.4452], ["O", "4e", 0.2763, 0.0304, 0.6699], ["O", "4e", 0.2843, 0.0078, 0.1766], ["O", "4e", 0.3118, 0.2421, 0.7918], ["O", "4e", 0.4375, 0.6522, 0.4174]], "relaxed_in": "r²SCAN", "starting_structure": "a guess, made by putting other elements into another crystal's structure, and relaxing or resizing it with learned potentials"}, "values": {"refractive_index_at_long_wavelengths": 1.96, "electronic_permittivity": 3.82, "refractive_index_at_589_nm": 2.0, "refractive_index_at_589_nm_by_polarisation": {"along a": 1.98, "along b": 2.0, "perpendicular to the ab plane": 2.01}, "birefringence_at_long_wavelengths": 0.027, "birefringence_at_589_nm": 0.029, "abbe_number": 34, "onset_of_direct_absorption_at_1_per_μm_eV": 4.9, "onset_above_band_gap_eV": 0.21, "onset_of_direct_absorption_at_10_per_μm_eV": 5.24, "direct_absorption_at_589_nm_per_μm": 0, "efficiency_of_an_ideal_solar_cell_0.5_μm_thick_by_direct_absorption_percent": 0.0}, "ground_state": {"method": "r²SCAN", "program": "dft", "energy_above_hull_meV_per_atom": 0, "magnetic_order": "none"}, "notes_on_the_results": {"notes": ["Every transition is moved up by 1.03 eV, which makes the least direct gap 4.70 eV, as in HSE06. That is also its band gap, to within 0.02 eV.", "The transition across r²SCAN's least direct gap, at the zone-boundary point k = (0.5, 0, 0), is weak: its Kane energy 2|p|²/m is 0.03 eV, as a mean over polarisations. That is summed over the 2 transitions within about 0.03 eV of the lowest. The first transition at that point whose mean Kane energy is 1 eV or more lies 0.45 eV higher.", "Some polarisation reaches 1 per μm at 4.85 eV, and at 5.05 eV all of them do, a spread of 0.20 eV. The first polarisation lies at 21° from a and the last at 45° from c, 74° apart.", "Up to 12 eV, the mean ε₂, smoothed by 0.1 eV, has peaks of 4.4 at 6.5 eV and 4.5 at 9.4 eV."]}, "run_times": {"this_property": ["HSE06 single point with band energies (56 atoms, 9 k-points, bands at 8 k-points): 54 s on 32 vCPUs (AMD EPYC).", "r²SCAN single point with independent-particle optics (56 atoms, 18 k-points, 517 bands, k·p interpolation between the k-points): 98 s on 16 vCPUs (AMD EPYC).", "r²SCAN single point with independent-particle optics (56 atoms, 18 k-points, 1 k-point for the optics, 204 empty bands): 37 s on 16 vCPUs (AMD EPYC).", "Together these used 65 vCPU-minutes."]}}